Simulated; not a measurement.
{"formula": "Tl3Sr2PaSe6", "space_group": "C2/m", "property": "electric field gradients and quadrupole couplings", "method": {"name": "r²SCAN+rVV10", "program": "dft", "known_error": "In our tests on 74 crystals, 83 quadrupole couplings of various elements lay typically 10% from the measured ones, and within 25% four times in five, though small ones can be far off."}, "notes": ["The gradients are for atoms at rest. Vzz is the tensor's principal value of largest size. A coupling is the size of eQVzz/h, for the isotope's tabulated quadrupole moment Q (Stone, IAEA, INDC(NDS)-0833, 2021). A site's number counts its element's sites in the structure's order. The gradients are calculated with harder PAW data than usual, which can change the gradients at elements other than Pa by about a tenth.", "Spin–orbit coupling is left out, which can move the gradients at and beside Tl and Pa. In our tests it moved some heavy elements' by next to nothing, and Bi's in Bi₂Se₃ by over half.", "The remaining notes are on the crystal's structure and ground state.", "Few compounds of Pa have been made, so a missing competing phase is likelier than usual.", "The gap in r²SCAN+rVV10 is typically 20 to 30% too narrow, by our tests.", "With spin–orbit coupling a gap in r²SCAN+rVV10 is usually too narrow, so it needn't be nearer the real one than the gap without."], "caution": "Some of these results are doubtful; see the notes after them.", "values": {"sites": {"Tl1": {"Vzz_1e21_V_per_m2": 10.9, "asymmetry": 0.51}, "Tl2": {"Vzz_1e21_V_per_m2": -5.5, "asymmetry": 0.06}, "Sr": {"Vzz_1e21_V_per_m2": 2.07, "asymmetry": 0.44, "isotope": "87Sr", "quadrupole_coupling_size_MHz": 15.2, "highest_NQR_line_MHz": 2.5}, "Pa": {"Vzz_1e21_V_per_m2": 4.76, "asymmetry": 0.26, "Vzz_axis": "towards a neighbouring Se"}, "Se1": {"Vzz_1e21_V_per_m2": 2.82, "asymmetry": 0.82}, "Se2": {"Vzz_1e21_V_per_m2": -2.8, "asymmetry": 0.78}}}, "structure": {"cell": {"a": 7.555, "b": 13.004, "c": 7.952, "beta": 108.09}, "sites": [["Tl", "2a", 0, 0, 0], ["Tl", "4g", 0, 0.3299, 0], ["Sr", "4h", 0, 0.1657, 0.5], ["Pa", "2d", 0, 0.5, 0.5], ["Se", "4i", 0.2716, 0, 0.7206], ["Se", "8j", 0.2215, 0.3491, 0.7112]], "relaxed_in": "r²SCAN+rVV10", "starting_structure": "a calculated one from the Alexandria database"}, "ground_state": {"method": "r²SCAN+rVV10", "program": "dft", "energy_above_hull_meV_per_atom": 0, "magnetic_order": "none"}, "notes_on_the_results": {"notes": ["Where the asymmetry is near 1, Vzz's sign and axis say little."]}, "run_times": {"this_property": ["r²SCAN+rVV10 single point with electric field gradients (12 atoms, 96 k-points, 800 eV cutoff): 1.7 min on 16 vCPUs (Intel Xeon)."]}}